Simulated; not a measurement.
{"property": "capture of carriers at a defect's level", "host": "α-Al₂O₃", "formula": "Al2O3", "space_group": "R-3c", "defect": "N on a site of O next to an interstitial Cu", "symbol": "N_O–Cu_i", "level": "(+1/0)", "series": ["Capture at the levels of N_O–Cu_i in α-Al₂O₃", "Capture at the (+1/0) level of N_O in α-Al₂O₃, alone and with a neighbouring defect", "Capture at the (+1/0) level of Cu_i in α-Al₂O₃, alone and with a neighbouring defect"], "method": "Every value is calculated by DFT, and not measured, in our plane-wave PAW DFT code. Each is under its method's name: the screened hybrid HSE06; DD-r²SCAN, which is r²SCAN with a share of 1/ε∞ = 0.322 of unscreened exact exchange; the middle-range hybrid HISS; or plain r²SCAN, whose gap is too narrow. The cell has 190 sites, on r²SCAN's lattice, with one mean-value k-point and smooth cutoffs centred on 510 eV (HSE06 and HISS) and 540 eV (DD-r²SCAN and r²SCAN). Each charge's start came from a search of many sites, shapes and spins in r²SCAN and HSE06, on an earlier build. HSE06 relaxed those starts. To find two states that a downhill path joins, one charge's structure is then given the other charge and relaxed. Each method relaxed both states at those spins, and followed each along the line through the minima, with closed shells kept unpolarised. Lower electronic states were searched for at both minima's structures, and not at the other points. The points take a looser SCF tolerance than the default, which moved a test's energy by under 0.2 meV. Where the carrier leaves its orbital on the defect, the difference of the two curves is extended as a straight line. Levels have Kumagai and Oba's correction (Phys. Rev. B 89, 195205), and count from that method's own band edges. The ions beyond the cell are added, as a second vibration that a point charge displaces, to the relaxation energies, Huang–Rhys factors, light, barriers and cross-sections. Cross-sections follow Alkauskas, Yan and Van de Walle (Phys. Rev. B 90, 075202), on each method's anharmonic curves. All take HSE06's electron–phonon coupling with the bands within 26 meV of the edge, uncorrected for the cell's charge, and a point charge's Sommerfeld factor at HSE06's harmonic mean mass. That analysis is by our own code. There is no spin–orbit coupling, dispersion term, vibrational entropy or narrowing of the gap by vibrations.", "lab_check": {"result": "This kind missed most of the marks that were set before it was compared with measurements. Only its levels passed. The figures are HSE06's, mostly for Si, Ge and GaN, and no gate oxide or silicon nitride was checked.", "levels": "Passed in HSE06 and DD-r²SCAN, and missed in the other two. 55 of 57 were found, and missed by 0.13 eV on average (10% of the gap), and by up to 0.67. DD-r²SCAN's missed by 0.13, HISS's by 0.18 and r²SCAN's by 0.28. Differences within a host missed by 0.14 eV, which is 90% of their mean size, though those over 0.2 eV had the right sign in 93% of pairs. The only three in oxides (Ga₂O₃ and ZnO) were all about 0.4 eV too shallow (34 to 71% of their depth). HSE06's gaps of GaN and AlN are 8% too narrow, and the other hybrids' 5 to 16% too wide. Oxides' gaps may be further off.", "relaxation_energies": "Missed. 20 were too large by 0.17 eV on average (53% of the measured mean), as an offset and not a factor, and the other hybrids' were larger still. In GaN about 0.07 eV of that comes from how the measured ones are defined. Changes within a host were good to 28%, and those over 0.1 eV had the right sign in 96% of pairs. Ten phonon energies were 37% too low, largely as they leave out the ions beyond the cell.", "light": "Missed. All 16 energies were too low, by 0.45 eV on average (17%; DD-r²SCAN's missed by 12% and HISS's by 11%) and by up to 1.3 in ZnO, though changes over 0.2 eV within a host all had the right sign. Ten widths in GaN were within 11% on average, but their order was unreliable.", "cross_sections": "Missed badly. 30 of 44 got a value. The 16 that release under three times their relaxation energy were off by a median factor of 10, and by up to 10⁵. The other 14 were off by a median factor of about 6,000, and by up to 10¹⁰ or more, nearly all too low, as were all 7 at attractive centres.", "barriers": "Missed. The cross-sections' own had a value for only 11, which missed by 0.02 eV on average, or as much as their size. Of the 16 classical barriers on the curves, 8 were under 0.1 eV, and the rest were 0.12 to 2.3 eV. So a high barrier or a small cross-section here doesn't show that the real capture is slow."}, "known_error": "A random sample, of 69 levels of 25 defects, was repeated in HSE06 in a cell about twice as large, at one k-point. In gaps over 2 eV the levels moved by 0.3% of the gap on average, the relaxation energies by 1.5% of their mean and the barriers by 5% of theirs. In narrower gaps those were 1.3%, 7% and 27%, the last mostly in a few cases. Cross-sections typically moved under twofold, but at worst by over 10⁵ (in Ge). By the later, fuller set of those repeats, about one in nine distances between the minima, and one in seven Huang–Rhys factors, moved by 10% or more. Searching 26 crossings in all coordinates changed their barriers by about 20% of their mean, and lowered 5 by over 0.1 eV. In a small cell, VASP's HSE06 repeated 172 sums of the two relaxation energies to 0.3% of their mean in the wider gaps, and to 0.5% in the narrower. In one more it ended in another electronic state, and was 55% higher. A barrier that rests on an extended curve is rough. Searching 61 defects again, with three times the random moves, found a lower state at 7 of their 183 stable charges (4%).", "definitions": "Q is the mass-weighted distance along the straight line from the higher charge's minimum (x = 0) to the lower's (x = 1). A charge's relaxation energy is its energy at the other's structure above its own minimum. Its phonon energy is from the cell's curvature along Q about that minimum, and its Huang–Rhys factor counts the phonons in its relaxation. A barrier on the curves is the least classical energy at which the two states meet, with the carrier at its band's edge. Tunnelling or a crossing off the line can make a real activation energy far lower, and a repulsive centre's field adds to it. Marcus's is (released − λ)²/4λ, for the mean relaxation energy λ, where the two are within twofold. A capture is inverted if it releases more than the final charge's relaxation energy. Light's energies are vertical ones, between the level and that band's edge. They're given where they lie in the gap and both charges keep the carrier on the defect, and don't show that it glows. A width is at half height, for a Gaussian. It takes one vibration along the line for all those in the cell, and so is narrower than they would give wherever soft and stiff ones both take part. A cross-section is for direct capture by many phonons alone, into one final structure, and is the coefficient over √(3kT/m), with the density-of-states mass. It leaves out capture through excited or hydrogen-like states, other vibrations, Auger capture and light, so a real one can be far larger. The carrier is taken to be in its band, though many oxides trap holes by themselves. A host's atom between the sites, with an empty site beside it, has sometimes just swung aside by about 1 Å, with its bonds whole. A small v is a vacancy.", "band_gap_eV": {"HSE06": 8.11, "DD-r²SCAN": 10.15, "HISS": 9.45, "r²SCAN": 7.15}, "level_above_valence_band_eV": {"HSE06": 3.84, "DD-r²SCAN": 5.13, "HISS": 4.43, "r²SCAN": 3.17}, "distance_between_the_minima_u½Å": {"HSE06": 1.57, "DD-r²SCAN": 1.47, "HISS": 1.59, "r²SCAN": 1.76}, "longest_move_of_an_atom_Å": {"HSE06": 0.13, "DD-r²SCAN": 0.13, "HISS": 0.13, "r²SCAN": 0.16}, "part_of_each_relaxation_energy_from_ions_beyond_the_cell_eV": 0.39, "states": [{"charge": 1, "net_spin_μB": 1, "structure_in_HSE06": "One Cu lies between the sites, with 1 N at 1.90 Å, 5 O at 1.96 to 2.05 Å and 2 Al at 2.22 to 2.25 Å. One N lies on a 4-fold site of O, with 4 Al at 1.88 to 2.00 Å and 1 Cu at 1.90 Å. Those two atoms are 1.90 Å apart.", "relaxation_energy_eV": {"HSE06": 1.34, "DD-r²SCAN": 1.43, "HISS": 1.43, "r²SCAN": 1.3}, "phonon_energy_meV": {"HSE06": 58, "DD-r²SCAN": 65, "HISS": 61, "r²SCAN": 51}, "Huang_Rhys_factor": {"HSE06": 20.0, "DD-r²SCAN": 20.0, "HISS": 21.0, "r²SCAN": 21.0}}, {"charge": 0, "net_spin_μB": 0, "structure_in_HSE06": "One Cu lies between the sites, with 1 N at 1.93 Å, 5 O at 2.04 to 2.16 Å and 2 Al at 2.16 to 2.19 Å. One N lies on a 4-fold site of O, with 4 Al at 1.85 to 1.97 Å and 1 Cu at 1.93 Å. Those two atoms are 1.93 Å apart.", "relaxation_energy_eV": {"HSE06": 1.31, "DD-r²SCAN": 1.41, "HISS": 1.4, "r²SCAN": 1.24}, "phonon_energy_meV": {"HSE06": 55, "DD-r²SCAN": 62, "HISS": 57, "r²SCAN": 47}, "Huang_Rhys_factor": {"HSE06": 20.0, "DD-r²SCAN": 20.0, "HISS": 21.0, "r²SCAN": 21.0}}], "electron_capture": {"reaction": "N_O–Cu_i(+1) + e⁻ → N_O–Cu_i(0)", "centre": "attractive", "energy_released_eV": {"HSE06": 4.27, "DD-r²SCAN": 5.02, "HISS": 5.01, "r²SCAN": 3.98}, "barrier_on_the_curves_eV": {"DD-r²SCAN": "over 2.5", "HISS": "over 2.5"}, "Marcus's_barrier_eV": {"HSE06": 1.65, "DD-r²SCAN": 2.29, "HISS": 2.29, "r²SCAN": 1.46}, "emitted_light_eV": {"HSE06": 2.97, "DD-r²SCAN": 3.61, "HISS": 3.61, "r²SCAN": 2.75}, "its_width_at_0_K_eV": {"HSE06": 0.71, "DD-r²SCAN": 0.76, "HISS": 0.74, "r²SCAN": 0.67}, "absorbed_light_that_frees_the_carrier_eV": {"HSE06": 5.61, "DD-r²SCAN": 6.45, "HISS": 6.44, "r²SCAN": 5.28}, "doubts_on_the_cross_section": "In HSE06 the capture releases over three times its relaxation energy, where one vibration gives far too little, and other routes usually take over. An attractive centre often captures much faster through its hydrogen-like states.", "direct_multiphonon_cross_section_at_300_K_cm²": {"HSE06": "under 1e-24", "DD-r²SCAN": "under 1e-24", "HISS": "under 1e-24", "r²SCAN": "under 1e-24"}, "in_HSE06": {"coupling_eV_per_u½Å": 0.05, "coupling_taken_at": "N_O–Cu_i(0)", "Sommerfeld_factor_at_300_K": 10.0}}, "hole_capture": {"reaction": "N_O–Cu_i(0) + h⁺ → N_O–Cu_i(+1)", "centre": "neutral", "energy_released_eV": {"HSE06": 3.84, "DD-r²SCAN": 5.13, "HISS": 4.43, "r²SCAN": 3.17}, "barrier_on_the_curves_eV": {"DD-r²SCAN": "over 2.5"}, "Marcus's_barrier_eV": {"HSE06": 1.2, "DD-r²SCAN": 2.42, "HISS": 1.62, "r²SCAN": 0.71}, "emitted_light_eV": {"HSE06": 2.5, "DD-r²SCAN": 3.7, "HISS": 3.01, "r²SCAN": 1.87}, "its_width_at_0_K_eV": {"HSE06": 0.72, "DD-r²SCAN": 0.77, "HISS": 0.75, "r²SCAN": 0.69}, "absorbed_light_that_frees_the_carrier_eV": {"HSE06": 5.15, "DD-r²SCAN": 6.54, "HISS": 5.83, "r²SCAN": 4.4}, "direct_multiphonon_cross_section_at_300_K_cm²": {"HSE06": "under 1e-24", "DD-r²SCAN": "under 1e-24", "HISS": "under 1e-24", "r²SCAN": 1.3e-21}, "in_HSE06": {"coupling_eV_per_u½Å": 0.0063, "coupling_taken_at": "N_O–Cu_i(+1)", "Sommerfeld_factor_at_300_K": 1.0}}, "agreement_between_methods": {"the_level_lies": {"in the gap's lower half": "HSE06, HISS and r²SCAN", "in the gap's upper half": "DD-r²SCAN"}, "the_lower_barrier_on_the_curves_is": {"the hole's": "HSE06, HISS and r²SCAN", "neither, within 0.05 eV or both too high": "DD-r²SCAN"}, "the_electron's_capture_is": {"inverted": "HSE06, DD-r²SCAN, HISS and r²SCAN"}, "the_hole's_capture_is": {"inverted": "HSE06, DD-r²SCAN, HISS and r²SCAN"}, "range_of_λ_among_the_hybrids_as_percent_of_its_mean": 7}, "atoms_in_HSE06": {"orbital_that_takes_the_carrier": "By Löwdin's projections at x = 0.5 and one k-point, which can make like atoms differ, it has 57% on Cu1 (mostly d) and 18% on N1 (mostly p), and 0% on the half of the atoms that is furthest from the defect.", "bonds_and_near_distances_that_change_most_Å_from_+1_to_0": ["O1–Cu1 1.958 → 2.150", "O2–Cu1 2.029 → 2.163", "Al3–N1 1.989 → 1.896", "O1–Al7 2.054 → 1.964", "O5–Cu1 2.051 → 2.118", "O4–Al6 1.982 → 1.916"], "columns": "atom | place at x = 0, in Å from the defect's middle | move to x = 1, in Å | moments at x = 0 and 1, in μB | Bader charges likewise", "nearest_atoms": ["Cu1 | 0.36 -0.70 0.53 | -0.10 0.08 0.01 | 0.63 0.00 | 0.99 0.49", "N1 | -0.36 0.70 -0.53 | -0.04 0.10 -0.07 | 0.14 0.00 | -2.16 -2.29", "Al1 | -2.06 0.67 0.27 | 0.01 0.02 -0.03 | 0.01 0.00 | 2.57 2.57", "Al2 | 0.33 -0.69 -1.69 | 0.01 0.01 0.06 | 0.00 0.00 | 2.56 2.56", "O1 | 1.10 -2.14 1.63 | 0.02 -0.09 0.04 | 0.05 0.00 | -1.63 -1.69", "Al3 | 0.36 2.01 -1.84 | -0.02 0.01 -0.01 | 0.01 0.00 | 2.58 2.58", "Al4 | 0.32 2.05 0.78 | 0.00 -0.02 -0.03 | 0.00 0.00 | 2.58 2.58", "O2 | 2.06 -0.80 -0.58 | 0.04 -0.03 0.00 | 0.03 0.00 | -1.66 -1.69", "O3 | 1.27 0.68 1.72 | 0.05 0.03 0.01 | 0.03 0.00 | -1.66 -1.68", "O4 | -1.30 -0.68 1.72 | -0.06 -0.02 0.05 | 0.03 0.00 | -1.66 -1.67", "O5 | -0.56 -2.15 -0.59 | -0.03 -0.05 -0.01 | 0.03 0.00 | -1.66 -1.69", "Al5 | 0.35 -0.71 2.78 | 0.02 -0.03 -0.06 | 0.00 0.00 | 2.58 2.57", "Al6 | -2.05 0.67 2.96 | 0.01 -0.02 -0.01 | 0.00 0.00 | 2.59 2.59", "Al7 | 0.34 -3.50 2.97 | 0.02 0.00 -0.01 | 0.00 0.00 | 2.59 2.59"]}, "curves_in_HSE06": {"columns": "x | Q in u½Å | the cell's energy in eV above its own minimum, of N_O–Cu_i(+1) | of N_O–Cu_i(0). Brackets mark a point that the curve leaves out, as one charge's electrons are changing their state there or before it, and a dash one that wasn't obtained.", "points": ["-1.51 | -2.38 | 2.619 | 6.054", "-1.13 | -1.78 | 1.415 | 4.286", "-0.76 | -1.19 | 0.612 | 2.871", "-0.38 | -0.59 | 0.148 | 1.746", "0.00 | 0.00 | 0.000 | 0.912", "0.25 | 0.39 | 0.062 | 0.511", "0.50 | 0.79 | 0.243 | 0.226", "0.75 | 1.18 | 0.538 | 0.056", "1.00 | 1.57 | 0.942 | 0.000", "1.39 | 2.19 | 1.787 | 0.139", "1.82 | 2.86 | 2.970 | 0.600", "2.25 | 3.54 | 4.429 | 1.400", "2.71 | 4.26 | (6.181) | 2.599"]}, "host_crystal": {"primitive_cell_Å": ["-4.7596 0.0000 0.0000", "2.3798 -4.1219 0.0000", "-2.3798 1.3740 4.3321"], "supercell_matrix": [[-2, -3, -1], [0, 2, -1], [3, 0, -1]], "nearest_image_Å": 12.7, "means_over_directions_in_r²SCAN": {"optical_permittivity": 3.1, "static_permittivity": 10.1, "mean_longitudinal_optical_phonon_meV": 108}, "masses_of_one_band_and_valley_in_HSE06": {"electron": {"density_of_states": 0.38, "harmonic_mean": 0.38}, "hole": {"density_of_states": 2.1, "harmonic_mean": 0.9}}}, "run_times": ["HSE06 relaxation and search for lower electronic states in our DFT code, 3 runs (191 atoms): 20 to 29 s each on one H100.", "HSE06 in our DFT code: both charges' relaxations, the points of both curves, and the searches for lower electronic states (191 atoms): 208 s on one H100.", "HSE06 relaxation of the perfect supercell, and band edges in the primitive cell, in our DFT code (190 atoms): 22 s on one H200.", "HSE06 electron–phonon couplings with the band edges in our DFT code (191 atoms): 115 s on one H100.", "DD-r²SCAN in our DFT code: both charges' relaxations, the points of both curves, and the searches for lower electronic states (191 atoms): 310 s on one H100.", "DD-r²SCAN relaxation of the perfect supercell, and band edges in the primitive cell, in our DFT code (190 atoms): 14 s on one H200.", "HISS in our DFT code: both charges' relaxations, the points of both curves, and the searches for lower electronic states (191 atoms): 282 s on one H100.", "HISS relaxation of the perfect supercell, and band edges in the primitive cell, in our DFT code (190 atoms): 28 s on one H200.", "r²SCAN in our DFT code: both charges' relaxations, the points of both curves, and the searches for lower electronic states (191 atoms): 630 s on 32 vCPUs (Intel Xeon 6975P-C).", "r²SCAN relaxation of the perfect supercell, and band edges in the primitive cell, in our DFT code (190 atoms): 12 s on 32 vCPUs (AMD EPYC)."]}